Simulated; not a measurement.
{"material": "amorphous SiO₂/largely crystalline HfO₂ with an oxide layer of 50% Ce and 50% Sc", "family": "dipole layers between amorphous silica and largely crystalline hafnia", "design": {"dopant": "Sc", "codopant": "Ce", "share": 50}, "added_cations_1e14_per_cm2": {"Ce": 3.63, "Sc": 3.63}, "method": "Learned potentials made this structure. NEP89 quenched the two films, and PET-MAD relaxed them, and then, with every mass set to 25 u, melted the middle of the stack at 5000 K, held it at 3200 K for 4.5 ps, cooled it to 1400 K in 9 ps and then to 100 K, and relaxed it. r²SCAN at 500 eV (PAW, Γ point, dipole correction) then relaxed it for up to 12 steps, towards 0.12 eV/Å. Atoms tagged 0 stayed where the potentials put them, and those tagged 2 moved as one body. The undoped stacks' and crystalline oxides' values were calculated beforehand in the DFT code, with the same PAW files. A threshold shift is the vacuum step of a blank, which is the same stack with a layer of HfO₂, less this stack's.", "check_against_measurements": "This method missed its check: for six elements, differences between mean shifts were 0.32 V off, where 0.25 was allowed and predicting no change gives 0.44. That supports a large change's direction, and not its size. The other quantities are unchecked. No measured shift was compared for Ce. Measured with Sc alone, in other stacks: −0.05 V for a whole film of its oxide, with fixed charge taken out (Adachi et al., ECS Transactions 11(4), 157, 2007).", "limits": "There is no silicon channel, gate metal or fixed charge, and the layer was put at the interface by hand. The potentials have no explicit long-range electrostatics. PET-MAD's energies favour large dipoles more than r²SCAN's do, so it probably exaggerates differences between layers. The slab's free faces can set its gap. The melt's height is fixed by an assumed volume for each oxide, which the added thickness mostly repeats.", "note": "This is one small glass. Its step scatters from glass to glass by 0.6 to 1.2 V, depending on the layer, so only the mean of many is a prediction. A state's shares are as the DFT code divides it among the atoms, and another division would give other shares.", "zero_of_the_shifts": "The blank only adds HfO₂ to HfO₂, which should shift nothing, yet its vacuum step lies 0.26 ± 0.05 V from that of the stack with no layer, for an unknown cause. So the zero of these shifts is unsure by about that much, and those from the blank were mostly more negative than the measured ones.", "threshold_shift_of_all_cells_V": {"mean": -0.417, "standard_error": 0.062, "cells": 126, "mean_from_the_stack_with_no_layer": -0.152}, "r2SCAN": {"vacuum_step_hafnia_less_silica_eV": -0.464, "slab_gap_eV": 1.298, "highest_filled_state_shares": {"O": 0.95, "Si": 0.02, "Hf": 0.01, "Sc": 0.02, "Ce": 0.01}, "lowest_empty_state_shares": {"O": 0.03, "Si": 0.0, "Hf": 0.0, "Sc": 0.0, "Ce": 0.97}, "threshold_shift_V": -1.181, "largest_force_left_eV_per_angstrom": 0.099, "dopants": {"Ce": {"effective_coordination_number": 5.07, "oxygen_bond_angstrom": 2.238, "share_of_its_oxygens_on_Si": 0.72, "share_of_its_oxygens_on_Hf": 0.33}, "Sc": {"effective_coordination_number": 5.33, "oxygen_bond_angstrom": 2.084, "share_of_its_oxygens_on_Si": 0.29, "share_of_its_oxygens_on_Hf": 0.71}}, "Si_O_Si_bridges": 39, "oxygens_on_one_Si": 17, "O_O_bonds": 0}, "structure_from_the_learned_potentials": {"cell_angstrom": [10.5, 10.5, 29.0], "elements": "O O O O O O Si Si Si O O O Si O Si Si Si Si O O O O O Si O O O Si O O Si O O O Si O O O Si O O Si O O O O O Si Si O Si O O O O O Si O O Si O Si O Si Si Si O O Si O O O O Hf Hf O Hf Hf O O Hf O O O Hf O O O O O O O Hf O Hf O O O O O Hf Hf O O O Hf Hf Hf O Hf O Hf O O O Hf O Hf O O O O O Hf O O O O O Hf O O Hf O Hf O O O Hf O O Hf Hf O O Sc O O O O Sc O O Ce O O O O O Ce O Sc O Sc Ce Ce", "tags": "1100110000001101000110000111010110110110110000010000101110000101010101111222211212222121212221212122212221121111211212122121111222121111111122121111111111111111111111", "positions_angstrom": [[7.288, 9.15, 12.835], [2.268, 4.941, 12.629], [2.245, 6.961, 5.9], [9.739, 0.756, 5.114], [0.537, 3.686, 10.671], [9.883, 0.06, 11.981], [4.377, 3.445, 6.682], [8.325, 4.834, 6.462], [2.793, 5.748, 6.828], [3.972, 4.904, 6.049], [1.731, 2.239, 8.752], [9.006, 8.667, 5.441], [4.582, 0.635, 15.338], [5.504, 10.41, 14.167], [6.05, 4.673, 8.69], [0.068, 9.181, 11.456], [5.438, 9.182, 6.518], [8.047, 7.608, 6.238], [8.058, 1.578, 6.884], [3.937, 0.397, 9.893], [4.702, 8.274, 10.322], [2.16, 9.079, 7.651], [0.265, 2.458, 6.69], [9.608, 6.411, 8.473], [4.755, 3.789, 8.242], [4.976, 4.546, 12.054], [9.376, 4.941, 12.878], [9.915, 0.827, 13.449], [3.973, 8.956, 5.842], [7.304, 3.188, 12.346], [6.451, 1.424, 6.762], [6.548, 3.803, 9.982], [3.341, 6.269, 10.756], [10.213, 9.863, 7.321], [8.296, 7.871, 12.949], [2.251, 1.649, 11.327], [1.187, 9.284, 5.243], [5.635, 6.128, 9.221], [8.557, 3.581, 13.318], [9.506, 5.06, 7.574], [9.543, 5.988, 9.995], [3.45, 4.853, 11.554], [5.422, 9.258, 8.161], [1.712, 4.614, 7.3], [3.032, 2.526, 6.568], [6.487, 8.022, 6.112], [5.645, 2.652, 6.05], [4.236, 6.904, 9.547], [9.346, 2.083, 6.024], [3.34, 6.514, 8.141], [2.411, 8.58, 6.115], [6.914, 4.845, 7.309], [8.992, 7.862, 14.455], [8.411, 7.38, 7.847], [0.418, 9.345, 9.837], [7.334, 9.703, 18.376], [1.826, 2.834, 10.281], [0.404, 7.352, 8.244], [8.251, 6.157, 5.525], [1.647, 2.975, 7.322], [6.047, 0.08, 5.958], [3.736, 1.019, 11.458], [5.942, 1.275, 8.295], [5.981, 3.375, 11.474], [10.173, 9.781, 5.7], [5.1, 0.082, 8.944], [8.738, 3.546, 5.54], [5.06, 1.99, 11.524], [0.667, 8.96, 8.264], [7.868, 3.998, 14.73], [0.762, 0.324, 14.159], [5.745, 0.513, 16.532], [3.776, 9.392, 18.303], [2.106, 4.41, 22.354], [9.103, 4.404, 22.36], [0.354, 0.269, 22.062], [0.36, 6.994, 23.456], [7.27, 8.093, 19.683], [8.615, 0.497, 14.382], [7.358, 5.519, 22.075], [10.32, 7.803, 16.267], [7.358, 0.27, 22.069], [5.609, 5.85, 23.886], [0.339, 2.991, 21.871], [3.856, 1.741, 23.455], [0.444, 6.715, 18.017], [2.104, 0.601, 23.872], [9.417, 7.96, 11.761], [5.603, 3.038, 23.84], [9.204, 9.426, 16.615], [2.115, 8.294, 23.818], [3.874, 8.243, 21.867], [0.351, 1.742, 23.454], [0.444, 1.271, 18.187], [3.864, 6.996, 23.455], [2.077, 1.623, 20.091], [9.11, 8.291, 23.832], [7.257, 6.731, 18.114], [2.11, 5.854, 23.878], [2.098, 3.04, 23.821], [5.61, 9.656, 22.351], [0.433, 7.943, 19.778], [9.106, 0.596, 23.88], [3.859, 0.27, 22.06], [5.614, 8.292, 23.83], [7.315, 2.967, 19.783], [9.33, 10.432, 18.415], [5.609, 4.405, 22.363], [3.148, 3.778, 10.367], [3.86, 2.763, 19.728], [2.128, 4.131, 20.123], [2.071, 5.374, 18.416], [5.601, 0.596, 23.878], [9.258, 9.412, 20.157], [2.142, 6.8, 19.922], [7.354, 1.742, 23.462], [5.567, 9.376, 20.233], [9.105, 9.655, 22.353], [2.09, 9.38, 20.254], [9.113, 5.848, 23.884], [3.864, 2.991, 21.874], [9.108, 4.148, 20.213], [3.862, 5.518, 22.07], [2.163, 0.196, 18.628], [0.583, 9.216, 18.191], [3.278, 10.22, 15.553], [5.079, 5.414, 15.905], [9.097, 3.039, 23.838], [7.352, 2.989, 21.877], [2.108, 9.66, 22.347], [9.111, 6.913, 19.834], [0.356, 5.516, 22.069], [3.868, 8.022, 19.746], [3.792, 7.722, 13.952], [0.302, 2.75, 19.675], [8.847, 1.679, 19.436], [1.659, 7.919, 15.533], [5.562, 4.196, 20.21], [3.553, 6.961, 15.874], [3.857, 4.122, 18.162], [0.354, 8.241, 21.87], [7.362, 6.996, 23.462], [9.036, 5.479, 18.39], [7.364, 8.24, 21.872], [7.361, 4.194, 18.188], [2.163, 9.469, 14.001], [0.327, 4.186, 18.259], [6.159, 7.879, 15.402], [7.186, 6.668, 13.009], [3.687, 1.448, 18.172], [5.409, 0.123, 18.481], [3.657, 10.278, 12.455], [1.297, 8.611, 12.305], [7.251, 5.989, 15.2], [9.699, 2.433, 13.25], [4.238, 2.206, 15.134], [5.562, 6.902, 19.945], [3.801, 6.79, 17.947], [5.739, 1.714, 19.679], [0.366, 5.604, 11.637], [9.172, 6.106, 16.413], [3.885, 3.821, 16.118], [2.459, 5.307, 16.231], [5.625, 5.507, 18.519], [7.305, 9.749, 15.322], [5.2, 8.501, 12.657]]}, "structure_after_r2SCAN": {"cell_angstrom": [10.5, 10.5, 29.0], "elements": "O O O O O O Si Si Si O O O Si O Si Si Si Si O O O O O Si O O O Si O O Si O O O Si O O O Si O O Si O O O O O Si Si O Si O O O O O Si O O Si O Si O Si Si Si O O Si O O O O Hf Hf O Hf Hf O O Hf O O O Hf O O O O O O O Hf O Hf O O O O O Hf Hf O O O Hf Hf Hf O Hf O Hf O O O Hf O Hf O O O O O Hf O O O O O Hf O O Hf O Hf O O O Hf O O Hf Hf O O Sc O O O O Sc O O Ce O O O O O Ce O Sc O Sc Ce Ce", "tags": "1100110000001101000110000111010110110110110000010000101110000101010101111222211212222121212221212122212221121111211212122121111222121111111122121111111111111111111111", "positions_angstrom": [[7.02, 9.18, 12.573], [2.249, 4.96, 12.58], [2.245, 6.961, 5.9], [9.739, 0.756, 5.114], [0.474, 3.728, 10.674], [9.764, 0.056, 11.872], [4.377, 3.445, 6.682], [8.325, 4.834, 6.462], [2.793, 5.748, 6.828], [3.972, 4.904, 6.049], [1.731, 2.239, 8.752], [9.006, 8.667, 5.441], [4.31, 0.69, 14.884], [5.202, 10.334, 13.788], [6.05, 4.673, 8.69], [-0.171, 9.141, 11.302], [5.438, 9.182, 6.518], [8.047, 7.608, 6.238], [8.058, 1.578, 6.884], [3.756, 0.423, 9.684], [4.575, 8.355, 10.14], [2.16, 9.079, 7.651], [0.265, 2.458, 6.69], [9.608, 6.411, 8.473], [4.755, 3.789, 8.242], [4.921, 4.309, 12.083], [9.115, 4.838, 12.807], [9.686, 0.718, 13.386], [3.973, 8.956, 5.842], [7.259, 2.881, 12.213], [6.451, 1.424, 6.762], [6.512, 3.791, 9.978], [3.621, 6.281, 10.852], [10.213, 9.863, 7.321], [8.006, 7.896, 12.559], [2.181, 1.735, 11.302], [1.187, 9.284, 5.243], [5.682, 6.166, 9.156], [8.425, 3.407, 13.232], [9.506, 5.06, 7.574], [9.59, 5.982, 9.994], [3.461, 4.818, 11.544], [5.422, 9.258, 8.161], [1.712, 4.614, 7.3], [3.032, 2.526, 6.568], [6.487, 8.022, 6.112], [5.645, 2.652, 6.05], [4.267, 6.899, 9.485], [9.346, 2.083, 6.024], [3.34, 6.514, 8.141], [2.411, 8.58, 6.115], [6.914, 4.845, 7.309], [8.774, 7.815, 14.009], [8.411, 7.38, 7.847], [0.395, 9.423, 9.786], [7.08, 9.842, 17.798], [1.763, 2.9, 10.25], [0.404, 7.352, 8.244], [8.251, 6.157, 5.525], [1.647, 2.975, 7.322], [6.047, 0.08, 5.958], [3.581, 0.947, 11.282], [5.942, 1.275, 8.295], [5.919, 3.193, 11.398], [10.173, 9.781, 5.7], [5.049, 0.092, 8.912], [8.738, 3.546, 5.54], [4.994, 1.814, 11.329], [0.667, 8.96, 8.264], [7.605, 3.828, 14.572], [0.392, 0.026, 14.181], [5.51, 0.643, 16.037], [3.593, 9.544, 17.797], [1.892, 4.536, 21.802], [8.89, 4.53, 21.808], [0.141, 0.394, 21.511], [0.146, 7.119, 22.904], [7.055, 8.208, 19.122], [8.266, 0.505, 14.15], [7.144, 5.645, 21.524], [10.133, 7.83, 15.777], [7.144, 0.396, 21.517], [5.395, 5.976, 23.335], [0.125, 3.116, 21.32], [3.642, 1.866, 22.903], [0.198, 6.8, 17.538], [1.891, 0.726, 23.32], [9.043, 8.089, 11.327], [5.389, 3.164, 23.288], [8.896, 9.329, 16.182], [1.901, 8.419, 23.267], [3.66, 8.368, 21.315], [0.137, 1.868, 22.902], [0.211, 1.38, 17.621], [3.65, 7.121, 22.903], [1.87, 1.721, 19.497], [8.896, 8.416, 23.28], [7.066, 6.862, 17.526], [1.896, 5.979, 23.326], [1.884, 3.166, 23.27], [5.396, 9.781, 21.799], [0.232, 8.085, 19.239], [8.892, 0.721, 23.328], [3.645, 0.396, 21.509], [5.4, 8.418, 23.278], [7.1, 3.084, 19.248], [9.121, 10.539, 17.847], [5.395, 4.53, 21.811], [3.058, 3.884, 10.279], [3.633, 2.878, 19.212], [1.885, 4.239, 19.599], [1.854, 5.476, 17.907], [5.387, 0.721, 23.326], [9.051, 9.555, 19.581], [1.936, 6.93, 19.386], [7.14, 1.867, 22.91], [5.368, 9.503, 19.694], [8.891, 9.78, 21.801], [1.863, 9.516, 19.683], [8.899, 5.974, 23.332], [3.65, 3.117, 21.322], [8.893, 4.262, 19.665], [3.648, 5.643, 21.518], [1.956, 0.316, 18.004], [0.386, 9.331, 17.613], [3.001, 10.318, 15.216], [4.946, 5.267, 15.557], [8.883, 3.164, 23.286], [7.138, 3.114, 21.325], [1.894, 9.785, 21.795], [8.88, 7.049, 19.317], [0.142, 5.642, 21.518], [3.661, 8.145, 19.21], [3.395, 7.68, 13.524], [0.083, 2.844, 19.125], [8.614, 1.792, 18.863], [1.525, 7.861, 15.208], [5.378, 4.325, 19.683], [3.516, 6.876, 15.399], [3.664, 4.274, 17.747], [0.14, 8.367, 21.318], [7.148, 7.121, 22.91], [8.832, 5.578, 17.912], [7.15, 8.365, 21.32], [7.151, 4.319, 17.659], [1.952, 9.353, 13.757], [0.118, 4.279, 17.729], [5.635, 7.717, 14.929], [6.919, 6.68, 12.583], [3.454, 1.659, 17.534], [5.202, 0.264, 17.996], [3.353, 10.144, 12.163], [0.917, 8.347, 12.174], [7.074, 5.881, 14.792], [9.666, 2.359, 13.26], [3.972, 2.227, 14.535], [5.37, 7.032, 19.392], [3.609, 6.903, 17.439], [5.495, 1.852, 19.157], [0.25, 5.587, 11.741], [8.998, 6.092, 15.892], [3.655, 3.716, 15.766], [2.314, 5.249, 15.781], [5.423, 5.598, 17.987], [6.959, 9.671, 15.033], [4.955, 8.407, 12.4]]}, "run_times": ["melt and quench of 2 cells with the learned potential PET-MAD, 64 runs (166 atoms): 2,159 to 4,455 s each on 4 vCPUs (AMD EPYC, Intel Xeon).", "r²SCAN relaxation, 127 runs (166 atoms): 387 to 5,953 s each on 16 vCPUs (AMD EPYC, Intel Xeon).", "HSE06 single point, 4 runs (166 atoms): 468 to 1,099 s each on 16 vCPUs (AMD EPYC, Intel Xeon)."]}